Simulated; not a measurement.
{"formula": "Mg2Zn2In", "space_group": "Cmmm", "property": "optical response and colour of a metal", "method": {"name": "r²SCAN", "program": "dft", "known_error": "In our tests on 21 metals, its reflectance near 633 nm missed the measured one by 4 percentage points in the median, but by 19 to 28 in copper, TiN and AuAl₂, and in an earlier test by 38 in VN."}, "notes": ["The spectrum is that of independent particles, without local fields or spin–orbit coupling. The free electrons' damping isn't calculated, but taken as 0.1 eV. The transitions between bands are smeared by 0.1 eV, and their lifetimes, which would smooth peaks and dips, are left out.", "A reflectance is a flat surface's at normal incidence, and the colour is that of its mirror reflection in daylight. They and ε are means over polarisations. The film is free-standing and has that mean ε, and the sunlight is AM1.5G. The sphere is far smaller than the wavelength, and a value for a range is a mean over photon energy. The dip is the lowest clear local minimum from 390 to 750 nm, and its place is only rough.", "The lowest plasmon is taken as the first energy at which ε₁ rises through zero with an ε₂ under 2, or under 5 if that zero is sharp. The strongest peak of energy loss can lie far higher. Over 8 eV ε₁ often grazes zero, so the plasmon can be many eV wide, and another zero could have counted. Its energy hasn't been tested against measurement."], "values": {"unscreened_plasma_energy_of_free_electrons_eV": 8.67, "least_unscreened_plasma_energy_over_polarisations_eV": 8.13, "polarisation_of_plasmon_and_onset": "along c", "lowest_plasmon_eV": 11.72, "interband_onset_eV": null, "reflectance_percent": {"450 nm": 82, "550 nm": 80, "633 nm": 77, "650 nm": 77}, "permittivity_at_633_nm": {"ε1": -21, "ε2": 27}, "dip_in_reflectance": {"wavelength_nm": 660, "reflectance_percent": 77}, "interband_ε2": {"0.5 eV": 84, "0.75 eV": 45, "1 eV": 39, "1.25 eV": 30, "1.5 eV": 21, "2 eV": 26, "3 eV": 7.9, "5 eV": 1.6}, "plasmonic_quality_−ε1/ε2_at_633_nm": 0.77, "colour_CIELAB": {"L*": 92, "a*": -1, "b*": -2, "C*": 2}, "sunlight_absorbed_by_an_opaque_piece_percent": 17, "daylight_through_a_10_nm_film_percent": 14, "width_of_hyperbolic_range_eV": 0.0, "absorption_of_a_small_sphere_in_water_um2_per_um3": {"400 to 700 nm": 7.2, "700 to 1350 nm": 2.1}, "mean_interband_ε2_from_800_to_2500_nm": 40}, "structure": {"cell": {"a": 4.343, "b": 13.723, "c": 3.2}, "sites": [["Mg", "4i", 0, 0.1217, 0], ["Zn", "4j", 0, 0.2962, 0.5], ["In", "2c", 0.5, 0, 0.5]], "relaxed_in": "r²SCAN", "starting_structure": "a calculated one from the Alexandria database"}, "ground_state": {"method": "r²SCAN", "program": "dft", "energy_above_hull_meV_per_atom": 56, "magnetic_order": "none"}, "notes_on_the_results": {"notes": ["The free electrons' plasma energy is 8.67 eV (8.1 along a, 8.4 along b and 9.4 along c). The plasmon is given for light polarised along c, where the crystal conducts best. With the transitions between bands, the lowest plasmon lies at 11.72 eV, where that polarisation's ε₁ rises through zero and ε₂, with the free electrons' part, is 0.30.", "For light polarised along c, the ε₂ of the transitions between bands is already over 1 at 0.3 eV, the lowest energy that is looked at, so no onset is given. A clear window, in which it stays under 1 just above the plasmon, is looked for only where the plasmon lies under 5 eV.", "At 633 nm, by axis, ε is −6.6 + 43i along a, −35 + 23i along b and −20 + 14i along c. Depending on the polarisation, it reflects 68% along a, 84% along b and 79% along c, a contrast of 16 points.", "The absorption of a small sphere of it in water has no strong, clear peak between 0.5 and 5 eV, but rises to 111 μm² per μm³ by 5 eV. The sphere's plasmon needs ε₁ near −3.5 and a small ε₂."]}, "run_times": {"this_property": ["r²SCAN single point with independent-particle optics (5 atoms, 640 k-points, 320-point k-mesh for the optics, 60 bands, k·p interpolation between the k-points): 61 s on 4 vCPUs (AMD EPYC)."]}}